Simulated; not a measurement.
{"film": "amorphous Ga–Zn oxide (Ga:Zn = 5:1)", "defect": "one added H", "method": "Plane-wave PAW DFT in VASP 6.6.1, with the potentials In_d, Ga_d_GW, Zn, O and H, at 450 eV, in a periodic amorphous cell of about 72 metal atoms, made self-consistent at the one k-point (¼, ¼, ¼). Each run begins with a rough one in PBEsol, which in a charged cell gives a BRMIX warning, as it starts from neutral atoms. Every run is a single point at a structure that r²SCAN relaxed in our DFT code, in a cell that a learned potential had quenched. A defect's structure is a minimum from a search about one site. It needn't be the lowest there, nor its charge the stable one. The cell has one defect for about 100 O, and a uniform background cancels any charge. Its O are matched to the perfect film's by the least movement, which also names any vacant site, and a distance from the defect is from the nearest of that site and its H. r²SCAN and LAK are meta-GGAs, and HSE06 is a screened hybrid. A shift is a core electron's binding energy, as XPS sees it, less its element's mean in the perfect cell. An initial-state shift has no hole, and is that of the depth of r²SCAN's 1s level, for the metals too. A shift with the hole comes from the cost in total energy of taking an electron from one atom's O 1s, In 3d, Ga 2p or Zn 2p shell and out of the cell, while the valence electrons relax, without spin, and the atoms and the other core electrons are held. That cost less the 1s level's depth is set against its mean over eight O, or two atoms of that metal, drawn at random from the perfect cell, and the difference is added to the initial-state shift. A defect's cell is aligned with the perfect one on the levels of the half of the atoms that lie furthest from the defect. The atoms described are any hydroxyl's O, the nearest metal to any H on metal and, where electrons are trapped, the nearby metal or pair of metals whose spheres gain most s electrons in r²SCAN. Beside an H, those must also match the metals that hold the electrons in our DFT code. If that leaves no O or no metal, the most changed one is added, which is that within 4 Å whose 1s level the defect moves most, up or down. In, Ga and Zn count as bonded to O within 2.65, 2.35 and 2.5 Å, and to H within 2.45, 2.2 and 2.25, and H to O within 1.3.", "film's_making": "The film is modelled by 8 cubic, periodic and stoichiometric cells of 174 atoms, with no surface and no hydrogen of their own. A learned potential cooled each from a melt, at 10 K/ps from 1,900 to 700 K, at no pressure. r²SCAN relaxed the cells to zero pressure, though a cube keeps a shear stress of about 1 GPa, and aged them: it put a vacancy (neutral, and +2) or a proton at each O, or a hydride beside each metal atom, relaxed, undid that and relaxed again, and kept any form that was over 0.04 eV lower with no O–O or metal–metal bond. A wider search can still find lower ones. A sputtered or ALD film isn't made so, and its structure may differ.", "known_errors": "An initial-state shift can have the wrong sign beside a defect: in our first 450 or so defects, r²SCAN's hole added 0.4 to 1.0 eV at a hydroxyl, and took 0.3 to 1.0 eV from a metal with trapped electrons, 0.2 ± 0.1 from a hydride's metal and 0.1 ± 0.2 from an O beside a vacancy. Beside a charged defect that was alone, with no free carriers, the shifts would be roughly 0.2 eV higher for each positive charge and lower for each negative one, which can be 100% of them, and that isn't added. The few drawn atoms leave the zero of the shifts with a hole unsure by about 0.04 eV, or 8% of a shift of 0.5 eV. In five defects' cells, a cutoff of 600 eV or four k-points moved r²SCAN's shifts by at most 0.01 eV, or 2% of their mean size. Between gases, such shifts were within about 5% of those of PySCF with all electrons, though each metal had only two or three gases. No larger cell was tried, and no second code has repeated a film.", "lab_check": "Against hydroxyls' measured O 1s shifts in eight crystalline hydroxides and oxyhydroxides, r²SCAN's were 14% (0.16 eV) off on average, mostly too small, which passes our bar of 25%. LAK's and HSE06's were 12% off. In amorphous InGaZnO₄, ZnGa₂O₄ and ZnAl₂O₄, seven separations of O 1s from a metal's line, less the same in that metal's own oxide, were 92% (0.23 eV) off in r²SCAN, which misses that bar, though the sources themselves scatter by 0.1 to 0.3 eV. The shifts of metal–metal bonds in GaSe and InSe had the right sign and were 33% too small, but are too few for a test. No shift at a vacancy or a hydride was checked.", "series": "XPS shifts: added H atoms in amorphous Ga–Zn oxide (Ga:Zn = 5:1)", "cell": {"name": "cell 7, site 72", "atoms_with_no_defect": "Ga60 Zn12 O102", "side_Å": 12.86, "film's_density_g/cm³": 5.2}, "charge": "+1", "hydrogen_is": "a hydroxyl", "atoms_within_4_Å_of_the_defect_or_described_below,_by_their_numbers_in_this_cell,_xyz_in_Å": "H 174: 0.00 0.00 0.00; O 99: -0.56 -0.29 0.78; O 150: 0.37 0.85 -1.32; Ga 49: -2.01 -1.18 -0.18; Ga 19: 0.08 0.91 2.20; Ga 39: -0.57 2.28 -0.75; Ga 53: -0.10 -0.38 -2.56; O 128: -0.27 2.52 1.08; O 159: -1.84 -0.78 -2.02; O 77: -0.70 -2.78 -0.25; O 133: 2.77 -0.71 1.23; O 102: -3.25 0.28 0.44; O 89: 0.61 -0.51 3.23; Ga 10: 1.71 -1.66 2.38; O 73: 0.77 -2.00 -2.62; O 105: 1.90 1.82 2.35; O 162: -2.35 2.70 -0.75; Ga 22: 0.18 -3.45 -1.72; Ga 42: -0.49 -3.68 1.36; O 156: -1.06 1.76 3.42; O 75: 2.46 3.14 0.01", "about_this_form": ["The film doesn't go back once this defect is undone, so its changes include a lasting rearrangement."], "atoms": [{"line": "O 1s of atom 99", "is": "a hydroxyl's O", "neighbours_(and_how_many_O_each_metal_has)": "Ga at 1.96 Å (5 O), Ga at 1.97 Å (5 O); H at 1.005 Å", "from_the_defect_Å": 1.01, "in_the_perfect_film": "Ga at 1.89 Å (5 O), Ga at 1.92 Å (5 O), Ga at 2.04 Å (5 O)", "moved_from_there_Å": 0.67, "initial-state_shift_in_r²SCAN_eV": 0.54, "of_which_the_change_from_the_perfect_film_eV": 0.84, "shift_with_the_hole_eV": {"r²SCAN": 0.93, "LAK": 1.06, "HSE06": 0.96}}, {"line": "Ga 2p of atom 19", "is": "the most changed metal within 4 Å", "neighbours": "O at 1.83, 1.87, 1.97, 1.99 and 2.03 Å; nearest metal Ga at 2.92 Å", "from_the_defect_Å": 2.38, "in_the_perfect_film": "O at 1.84, 1.91, 1.92, 2.00 and 2.08 Å; nearest metal Ga at 2.95 Å", "moved_from_there_Å": 0.18, "initial-state_shift_in_r²SCAN_eV": 0.12, "of_which_the_change_from_the_perfect_film_eV": 0.24, "shift_with_the_hole_eV": {"r²SCAN": 0.18, "LAK": 0.17, "HSE06": 0.19}}], "other_atoms_within_4_Å": {"columns": "the atom (and its neighbours), its distance from the defect in Å, its initial-state shift in r²SCAN, and the change in that from the perfect film, in eV", "rows": ["O 150 (Ga2, was Ga3) 1.61 -0.19 0.33", "Ga 49 (5 O) 2.34 0.60 0.22", "Ga 39 (4 O, was 5 O) 2.47 0.00 0.15", "Ga 53 (4 O) 2.59 0.02 0.20", "O 128 (Ga4) 2.76 0.41 0.45", "O 159 (Ga3) 2.84 0.64 0.16", "O 77 (Ga3) 2.88 0.22 -0.03", "O 133 (Ga3) 3.12 0.72 0.00", "O 102 (Ga3) 3.29 0.21 0.25", "O 89 (Ga2Zn) 3.32 -0.48 -0.13", "Ga 10 (4 O) 3.37 -0.01 -0.07", "O 73 (Ga3) 3.39 0.03 0.17", "O 105 (Ga3) 3.52 0.16 0.12", "O 162 (Ga3) 3.66 0.08 0.24", "Ga 22 (4 O) 3.86 0.33 -0.02", "Ga 42 (4 O) 3.95 -0.29 0.01", "O 156 (Ga3) 3.99 0.17 0.17", "O 75 (Ga3) 3.99 -0.14 0.04"]}, "initial-state_shifts_in_r²SCAN_of_the_cell's_101_O_other_than_a_hydroxyl's": {"mean_change_from_the_perfect_film_of_the_12_within_4_Å_eV": 0.15, "greatest_eV": {"here": 0.93, "at_the_same_sites_in_the_perfect_film": 0.88}, "number_over_+0.8_eV": {"here": 4, "at_the_same_sites_in_the_perfect_film": 3}}, "rough_addition_to_the_shifts_beside_the_defect_if_it_were_alone,_with_no_background_or_free_carriers,_as_a_point_charge_in_the_film's_calculated_static_permittivity_eV": 0.24, "mean_seconds_for_one_hole_on_16_vCPUs,_with_the_last_two_starting_from_r²SCAN's_orbitals": {"the start in PBEsol": 270, "r²SCAN": 318, "LAK": 335, "HSE06": 3120}, "run_times": ["r²SCAN ground state, with core levels and field gradients, in VASP, 2 runs (174 to 175 atoms): 684 to 826 s each on 16 vCPUs (AMD EPYC).", "single points with a core hole in r²SCAN, then LAK, then HSE06, in VASP, 2 runs (175 atoms): 3,829 to 4,263 s each on 16 vCPUs (AMD EPYC).", "LAK ground state, with core levels and field gradients, in VASP (175 atoms): 573 s on 16 vCPUs (Intel Xeon).", "HSE06 ground state, with core levels and field gradients, in VASP (175 atoms): 4,323 s on 16 vCPUs (AMD EPYC)."]}